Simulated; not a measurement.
{"formula": "ZrVSi", "space_group": "P4/nmm", "property": "Bader charges", "method": {"name": "r²SCAN, with Bader's analysis of the density", "program": "our DFT code", "known_error": "In our tests on over 100 crystals, our DFT code's and VASP's mean charges of an element differed by 0.01 e in the median, and by about 0.3 e at most, in perchlorates, where our DFT code's match a calculation with all the electrons."}, "notes": ["A Bader charge is not an oxidation state: in a salt it's usually smaller, and in an alloy it also counts how the atoms share the space.", "Our own script averages the atoms' charges, and gives any maximum of the density on a bond between two like atoms of a non-metal or metalloid to those atoms.", "Electrons between the atoms, as in an electride, count as an atom's unless the density has a maximum there."], "caution": "The crystal's structure or ground state is in some doubt; see the notes after the results.", "structure": {"origin_choice": 2, "cell": {"a": 3.678, "c": 7.233}, "sites": [["Zr", "2c", 0.25, 0.25, 0.3591], ["V", "2a", 0.75, 0.25, 0], ["Si", "2c", 0.25, 0.25, 0.756]], "relaxed_in": "r²SCAN", "starting_structure": "a measured one from the Crystallography Open Database"}, "values": {"mean_charges_e": {"Zr": 1.31, "V": 0.56, "Si": -1.87}, "mean_basin_volumes_Å3": {"Zr": 15.3, "V": 12.1, "Si": 21.5}}, "ground_state": {"method": "r²SCAN", "program": "our DFT code", "energy_above_hull_meV_per_atom": 0, "magnetic_order": "antiferromagnetic", "kind_of_order_is_decided_in_this_method": false}, "notes_on_the_results": {"notes": ["The remaining notes are on the crystal's structure and ground state.", "The magnetic order is undecided, since the lowest states are too close to rank with confidence. Only some starts reach its moments, and DFT often gives such a metal moments that the real one lacks, so this one's may not be real."]}, "run_times": {"this_property": ["Our DFT code, r²SCAN single point with Bader charges (12 atoms, 484 k-points, spin-polarised): 28 s on 16 vCPUs (AMD EPYC)."]}}